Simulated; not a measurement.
{"formula": "K3NaMnCl6", "space_group": "R-3c", "property": "band gap and magnetic moments under pressure", "method": {"name": "r²SCAN+U+rVV10 (U = 1.7 eV on Mn), from cells of slightly less and more volume with the shape and atoms relaxed, at 0 K", "program": "dft", "known_error": "In our tests of r²SCAN on nine mostly stiff crystals without moments, the gap's dE/d ln V was on average 1.0 eV from the measured one and its dE/dP 7 meV per GPa, though a soft crystal's error per GPa can be many times that, and those tests say nothing of a magnet's slopes."}, "notes": ["The remaining notes are on the crystal's structure and ground state.", "In our tests on five chlorides and bromides, the gap in r²SCAN with a U was up to 1.5 eV too narrow.", "r²SCAN+U+rVV10 can choose the wrong magnetic order, or give one to a crystal that really has none."], "caution": "The crystal's structure or ground state is in some doubt; see the notes after the results.", "values": {"gap_slope_with_pressure_meV_per_GPa": null, "gap_slope_with_log_volume_eV": null, "least_direct_gap_slope_with_log_volume_eV": 1.33, "log_moment_slope_with_log_volume": 0.0, "hydrostatic_bulk_modulus_GPa": 23.3}, "structure": {"cell": {"a": 11.932, "c": 13.778}, "sites": [["K", "18e", 0.3793, 0, 0.25], ["Na", "6a", 0, 0, 0.25], ["Mn", "6b", 0, 0, 0], ["Cl", "36f", 0.0282, 0.1834, 0.3898]], "relaxed_in": "r²SCAN+U+rVV10 (U = 1.7 eV on Mn)", "starting_structure": "a measured one from the Crystallography Open Database"}, "ground_state": {"method": "r²SCAN+U+rVV10", "program": "dft", "energy_above_hull_meV_per_atom": 0, "band_gap_eV": 4.76, "magnetic_order": "antiferromagnetic", "kind_of_order_is_decided_in_this_method": false}, "notes_on_the_results": {"notes": ["With 2% less and more volume (steps of 0.02 in ln V), and the shape and atoms relaxed, in the same magnetic order, the pressure changes by +0.49 and −0.44 GPa, which is a bulk modulus of 23.3 GPa. Each 1% of volume changes a by 0.35% and c by 0.30%.", "The r²SCAN+U+rVV10 gap changes by −29 meV when squeezed and by −43 meV when stretched. Those make no single slope, as the bottom of the conduction bands moves to another k-point when stretched. The squeezed side alone gives a dE/d ln V of 1.45 eV and the stretched side −2.17, and neither counts as a result.", "The least direct gap changes by −27 meV when squeezed and by +26 meV when stretched, so its dE/d ln V is 1.33 eV and its dE/dP is −56.8 meV per GPa.", "The integral of the spin density's size, which is 0.46 μB per atom, changes by −0.01% when squeezed and by +0.01% when stretched, so d ln m/d ln V is 0.00.", "The remaining notes are on the crystal's structure and ground state.", "The magnetic order is undecided, since the lowest states are too close to rank with confidence.", "The gap depends on the order: in r²SCAN+U+rVV10 and on the same k-points, another state, with a net moment of 5.0 μB per formula unit, has a gap that is 0.17 eV narrower."]}, "run_times": {"this_property": ["r²SCAN+U+rVV10 relaxation in a fixed cell, 5 runs (22 atoms, 108 k-points, spin-polarised): from 25 s (1 step) to 41 s (3 steps) on 16 vCPUs (AMD EPYC), summing to 2.9 min.", "r²SCAN+U+rVV10 single point with band energies, 3 runs (22 atoms, 108 k-points, spin-polarised): from 26 s (bands at 31 k-points) to 30 s (bands at 29 k-points) on 16 vCPUs (AMD EPYC), summing to 82 s.", "Together these used 68 vCPU-minutes."]}}